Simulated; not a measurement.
{"formula": "Sc2Pt", "space_group": "Pnma", "property": "phonon-limited electrical resistivity", "method": {"name": "Harmonic phonons and their coupling to the electrons by linear response in r²SCAN, without spin–orbit coupling, and then the Boltzmann equation, whose result our own script scales to the converged plasma energy", "program": "dft", "known_error": "In our tests it gave 0.35 to 1.6 times the measured resistivities of 37 compounds, and typically 0.85 times."}, "notes": ["The mesh of phonons stands for a supercell 12 Å wide. The electrons' smearing of 0.4 eV, with which the phonons were calculated, can hide a weak charge-density wave. For the sums over the Fermi surface, the phonons and their coupling were interpolated onto a much denser mesh.", "The resistivity that is given without an axis is the inverse of the conductivity's mean over directions, the mean free path is a mean too, and the plasma energy a root mean square.", "The mean free path isn't scaled to the converged plasma energy, and its convergence with the mesh for the Fermi surface wasn't checked. With an eighth of the points on the mesh for the Fermi surface, the resistivity comes out within 1%, and the wire's differs by under 1%. The full mesh's density of states is within 3% of the converged one. The phonons' own mesh wasn't refined. At q = (0, 0, 0.5), q = (0, 0.5, 0.5), q = (0.5, 0, 0.5) and q = (0.5, 0.5, 0.5) in the reciprocal axes of the cell that is given, where a distortion would double the primitive cell, the phonons are merely interpolated, so an instability there could be missed.", "Spin fluctuations are left out, and if they are strong here they would add to the resistivity. Spin–orbit coupling is left out, which may matter with Pt.", "In our tests on 20 superconductors, λ in r²SCAN was typically 1.5 times the value inferred from experiment."], "caution": "Some of these results are doubtful; see the notes after them.", "values": {"resistivity_300K_microohm_cm": 120, "resistivity_by_axis_300K_microohm_cm": {"a": 210, "b": 86, "c": 100}, "resistivity_rise_300K_percent_per_K": 0.36, "resistivity_77K_microohm_cm": 20, "resistivity_of_8nm_wire_along_best_of_three_axes_300K_microohm_cm": 100, "current_weighted_mean_free_path_300K_nm": 2.0, "drude_lifetime_300K_fs": 9.0, "electronic_thermal_conductivity_by_wiedemann_franz_300K_W_per_m_K": 6.4, "plasma_energy_eV": 2.2, "plasma_energy_by_axis_eV": {"a": 1.7, "b": 2.5, "c": 2.2}, "root_mean_square_fermi_speed_1e6_m_per_s": 0.19, "states_of_both_spins_at_fermi_level_per_eV_per_atom": 1.01, "electron_phonon_coupling_lambda": 0.47, "transport_electron_phonon_coupling": 0.48, "phonon_energy_below_which_half_of_the_transport_coupling_lies_meV": 12, "phonon_energy_below_which_half_of_the_resistivity_at_77K_lies_meV": 8.9}, "structure": {"cell": {"a": 6.608, "b": 4.494, "c": 8.22}, "sites": [["Sc", "4c", 0.0123, 0.25, 0.1725], ["Sc", "4c", 0.1475, 0.25, 0.5776], ["Pt", "4c", 0.2413, 0.25, 0.9032]], "relaxed_in": "r²SCAN", "starting_structure": "a measured one from the Crystallography Open Database"}, "ground_state": {"method": "r²SCAN", "program": "dft", "energy_above_hull_meV_per_atom": 0, "magnetic_order": "none"}, "notes_on_the_results": {"notes": ["In μΩ cm, the resistivity is 1207 times the transport coupling, λ_tr, over the square of the plasma energy in eV, times 0.96 for how fully 300 K excites the phonons, and times 0.97 for the rest: the current favours the states that scatter least, and the bands change within kT of the Fermi level. The rise with temperature and the value at 77 K are by Ziman's formula, which at 77 K lay 10 to 80% above the full Boltzmann equation in our tests.", "The mean free path is so short that a real crystal's resistivity would begin to saturate, below the value given. The wire is a square one along b, the best of three directions at right angles, whose walls scatter every electron diffusely. Wires in other directions may differ: in our two tests on cubic metals, they gave up to 7% more in NiAl, and about twice as much in ReO₃.", "The remaining notes are on the crystal's structure and ground state.", "Learned potentials relaxed some other structures of this formula and put them higher, and DFT didn't calculate them, so one may still be lower."]}, "run_times": {"this_property": ["r²SCAN single point, 2 runs (12 atoms): 13 s (54 k-points) and 20 s (360 k-points) on 4 vCPUs (Intel Xeon 6975P-C).", "r²SCAN relaxation (12 atoms, 144 k-points, 4 steps): 12 s on 16 vCPUs (Intel Xeon).", "r²SCAN DFPT electron–phonon coupling with its ground state, Boltzmann resistivity and Eliashberg equations (12 atoms, 216 k-points, 8-point q-mesh, 4,096-point fine k- and q-mesh): 1.9 h on 60 vCPUs (Intel Xeon).", "Together these used 114 vCPU-hours."]}}